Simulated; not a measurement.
{"formula": "C7H13N3O3", "space_group": "P-1", "property": "effective masses", "method": {"name": "r²SCAN+rVV10 without spin–orbit coupling or phonons, as the bare bands' conductivity masses, averaged over each edge's carriers at 300 K", "program": "The DFT code and BoltzTraP2 26.3.1"}, "notes": ["A carrier's mass is the harmonic mean over directions.", "The distance to the next band is the least at one k-point, among the states within 0.1 eV of the edge.", "Values are capped at 50 mₑ. A heavier mass is only rough, and the interpolation's noise can make it far too light.", "Coordinates of k are in the reciprocal axes of the conventional cell.", "The remaining notes are on the crystal's structure and ground state.", "In a crystal of molecules, the gap in r²SCAN+rVV10 was typically 35 to 45% narrower than by G₀W₀ in our tests."], "caution": "Some of these results are doubtful; see the notes after them.", "structure": {"cell": {"a": 7.231, "b": 8.174, "c": 7.954, "alpha": 107.73, "beta": 109.19, "gamma": 96.04}, "sites": [["C", "2i", 0.0341, 0.3895, 0.2384], ["C", "2i", 0.1074, 0.6879, 0.3089], ["C", "2i", 0.1227, 0.1273, 0.766], ["C", "2i", 0.251, 0.4477, 0.8393], ["C", "2i", 0.2583, 0.4668, 0.3578], ["C", "2i", 0.2774, 0.2617, 0.7567], ["C", "2i", 0.4298, 0.0692, 0.2214], ["H", "2i", 0.0031, 0.3179, 0.0875], ["H", "2i", 0.0369, 0.6976, 0.7093], ["H", "2i", 0.1262, -0.0063, 0.686], ["H", "2i", 0.1553, 0.1367, 0.9138], ["H", "2i", 0.2016, 0.9421, 0.3389], ["H", "2i", 0.2606, 0.2327, 0.6083], ["H", "2i", 0.2857, 0.4884, 0.9935], ["H", "2i", 0.2936, 0.4774, 0.5061], ["H", "2i", 0.3535, 0.3906, 0.3017], ["H", "2i", 0.3483, 0.5447, 0.818], ["H", "2i", 0.3731, 0.8952, 0.9703], ["H", "2i", 0.414, 0.7386, 0.4458], ["H", "2i", 0.4283, 0.2511, 0.8344], ["O", "2i", 0.3224, 0.9172, 0.0783], ["O", "2i", 0.3829, 0.1062, 0.366], ["O", "2i", 0.4335, 0.8346, 0.7948], ["N", "2i", 0.0435, 0.4503, 0.7397], ["N", "2i", 0.0797, 0.8465, 0.3163], ["N", "2i", 0.2861, 0.6433, 0.3472]], "relaxed_in": "r²SCAN+rVV10", "starting_structure": "a measured one from the Crystallography Open Database"}, "values": {"electron_mass_mₑ": 4.1, "electron_masses_by_direction_mₑ": {"at 20° from [011]": 2.1, "at 20° from b": 5.5, "at 10° from the normal to the bc plane": 12}, "electron_density_of_states_mass_mₑ": 6.2, "effective_density_of_conduction_states_at_300_K_per_cm3": 3.9e+20, "conduction_bottom_at": "Γ", "distance_to_the_next_conduction_band_eV": 0.04, "hole_mass_mₑ": 17, "hole_masses_by_direction_mₑ": {"at 14° from [111]": 8.1, "at 12° from [10−1]": 25, "at 13° from [1−11]": "over 50"}, "hole_density_of_states_mass_mₑ": 18, "effective_density_of_valence_states_at_300_K_per_cm3": 1.9e+21, "valence_top_at": "zone-boundary point k = (0, 0.5, 0)", "distance_to_the_next_valence_band_eV": 0.0}, "ground_state": {"method": "r²SCAN+rVV10", "program": "dft", "energy_above_hull_meV_per_atom": 117, "magnetic_order": "none"}, "notes_on_the_results": {"notes": ["Holes, whose edge lies at the zone-boundary point k = (0, 0.5, 0): 8.08 mₑ at 14° from [111], 25.1 at 12° from [10−1] and 74 at 13° from [1−11], with a harmonic mean of 16.9. Their density-of-states mass, with all bands and valleys, is 18.0 mₑ. At the edge's own wavevector, the next band lies 0.24 eV lower. Among the states within 0.1 eV of the edge, that vertical distance falls to zero.", "HSE06 puts the valence top at zone-boundary point k = (0.5, 0, −0.5), so the holes' masses may differ from these.", "The remaining notes are on the crystal's structure and ground state.", "Its volume ends 6% smaller than in the measured structure from which it began. The calculation leaves out thermal and zero-point expansion."], "on_the_method": {"known_error": "We have no test on crystals of molecules or on bands as narrow as its electrons' and holes', whose masses depend strongly on the functional, and whose real carriers often hop as small polarons."}}, "run_times": {"this_property": ["r²SCAN+rVV10 single point with band energies, 5 runs (52 atoms, 36 k-points): from 27 s (bands at 76 k-points) to 55 s (bands at 320 k-points) on 16 vCPUs (Intel Xeon), summing to 3.3 min.", "BoltzTraP2, band interpolation and Boltzmann transport (52 atoms, 7 bands, 607 irreducible k-points): 8 s on 4 vCPUs (AMD EPYC).", "Together these used 53 vCPU-minutes."]}}